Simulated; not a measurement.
{"formula": "SrAg2SiSe3S", "space_group": "P1", "property": "phonon spectrum", "method": {"name": "harmonic phonons by finite displacements in r²SCAN+rVV10", "program": "The DFT code for the forces and phonopy 4.13 for the dynamical matrices, with our own scripts for the force constants, their interpolation and the sums", "known_error": "In our tests of r²SCAN on insulators without moments, the highest optical frequency at Γ, without any longitudinal shift, was typically 1.3% from the measured one (91 crystals) and the entropy at 298 K 1.2% (62), with nine in ten within about 6 and 4%, but one soft polar mode was 30% too low. Those tests had phonopy's usual interpolation, and not this one, which hasn't been tested against measurement. It's least sure for the softest sound waves, which it can make too stiff or too soft, and so for the displacements, above all in layers, chains or molecules."}, "notes": ["The force constants are from frozen waves at 8 distinct wavevectors, on a superlattice that is at least 12 Å across.", "The LO–TO splitting is from Born charges and ε∞ found by perturbation theory with r²SCAN.", "The optical frequencies at Γ are without the shift of the longitudinal modes.", "The sums over the modes are given whether or not the crystal survives to each temperature, and leave out anharmonicity and thermal expansion.", "An instability between the calculated wavevectors could be missed, as could a weak one to a uniform strain.", "The Debye temperature is that of a Debye spectrum with the same mean frequency, and can lie far from the usual one, which rests on the sound waves.", "Wavevectors q are in the reciprocal axes of the conventional cell.", "The remaining notes are on the crystal's structure and ground state.", "r²SCAN+rVV10 puts Cu's and Ag's filled d levels too high, so such a compound's gap is typically 0.6 to 1.1 eV too narrow, and can close."], "values": {"has_imaginary_modes": false, "highest_frequency_cm-1": 519, "optical_frequencies_at_gamma_cm-1": [42, 44, 48, 59, 64, 84, 93, 104, 120, 121, 133, 154, 157, 164, 185, 202, 255, 268, 403, 411, 498], "highest_longitudinal_frequency_at_gamma_cm-1": 519, "frequencies_at_zone_boundary_cm-1": {"q = (0, 0, 1/2)": [28, 43, 46, 50, 55, 60, 65, 67, 87, 93, 106, 111, 120, 138, 145, 159, 179, 180, 198, 255, 271, 412, 426, 503], "q = (1/2, 1/2, 0)": [28, 44, 48, 55, 57, 62, 67, 70, 81, 90, 101, 114, 123, 138, 149, 158, 167, 181, 203, 250, 274, 411, 419, 511], "q = (1/2, 0, 0)": [29, 33, 45, 46, 48, 58, 68, 83, 85, 98, 98, 106, 120, 129, 143, 167, 176, 183, 195, 254, 271, 415, 419, 506], "q = (1/2, 1/2, 1/2)": [30, 39, 39, 61, 65, 66, 78, 82, 84, 88, 96, 108, 120, 132, 141, 165, 176, 180, 200, 252, 273, 423, 429, 512], "q = (0, 1/2, 1/2)": [31, 37, 46, 48, 54, 57, 74, 85, 87, 92, 96, 109, 122, 129, 140, 163, 176, 190, 196, 250, 273, 416, 421, 505], "q = (1/2, 0, 1/2)": [32, 47, 49, 52, 53, 62, 72, 79, 84, 85, 99, 109, 117, 131, 142, 168, 171, 185, 198, 254, 271, 408, 422, 512], "q = (0, 1/2, 0)": [33, 42, 47, 50, 56, 58, 70, 79, 83, 90, 99, 108, 126, 126, 141, 164, 180, 188, 197, 249, 276, 417, 424, 502]}, "dispersion_cm-1": {"(ζ, 0, 0)": {"ζ = 0": [0, 0, 0, 43, 44, 48, 59, 65, 91, 99, 109, 120, 125, 135, 154, 157, 165, 185, 207, 255, 268, 407, 411, 513], "ζ = 1/8*": [15, 16, 32, 40, 44, 55, 59, 65, 88, 99, 107, 118, 125, 133, 148, 159, 171, 185, 205, 255, 269, 408, 413, 512], "ζ = 1/4*": [28, 28, 38, 44, 55, 58, 61, 71, 81, 97, 104, 113, 122, 132, 144, 162, 177, 184, 200, 255, 270, 411, 415, 510], "ζ = 3/8*": [31, 34, 43, 46, 48, 59, 64, 81, 88, 92, 102, 107, 120, 130, 143, 165, 177, 183, 197, 254, 271, 414, 418, 507], "ζ = 1/2": [29, 33, 45, 46, 48, 58, 68, 83, 85, 98, 98, 106, 120, 129, 143, 167, 176, 183, 195, 254, 271, 415, 419, 506]}, "(0, ζ, 0)": {"ζ = 0": [0, 0, 0, 42, 45, 48, 59, 66, 84, 94, 112, 120, 127, 133, 154, 157, 165, 188, 205, 258, 268, 411, 424, 498], "ζ = 1/8*": [15, 16, 30, 41, 46, 52, 60, 66, 85, 93, 110, 118, 129, 133, 145, 159, 172, 187, 204, 257, 270, 412, 424, 499], "ζ = 1/4*": [27, 28, 41, 49, 52, 59, 61, 69, 81, 91, 106, 114, 125, 133, 138, 162, 179, 186, 201, 253, 273, 414, 424, 500], "ζ = 3/8*": [32, 36, 45, 53, 55, 60, 67, 73, 85, 89, 102, 108, 123, 130, 139, 164, 180, 187, 198, 250, 275, 416, 424, 501], "ζ = 1/2": [33, 42, 47, 50, 56, 58, 70, 79, 83, 90, 99, 108, 126, 126, 141, 164, 180, 188, 197, 249, 276, 417, 424, 502]}, "(0, 0, ζ)": {"ζ = 0": [0, 0, 0, 43, 45, 49, 59, 64, 92, 103, 105, 121, 129, 133, 154, 157, 164, 190, 204, 256, 268, 405, 426, 498], "ζ = 1/8*": [13, 16, 27, 42, 45, 51, 59, 64, 91, 100, 105, 119, 129, 133, 151, 157, 167, 189, 203, 256, 269, 406, 426, 499], "ζ = 1/4*": [24, 29, 39, 45, 48, 57, 61, 67, 85, 95, 105, 116, 127, 135, 148, 158, 172, 186, 201, 256, 270, 409, 426, 500], "ζ = 3/8*": [28, 38, 44, 50, 52, 58, 61, 76, 84, 91, 104, 114, 123, 137, 145, 159, 176, 183, 199, 255, 271, 411, 426, 502], "ζ = 1/2": [28, 43, 46, 50, 55, 60, 65, 67, 87, 93, 106, 111, 120, 138, 145, 159, 179, 180, 198, 255, 271, 412, 426, 503]}}, "density_of_states": {"bin_width_cm-1": 40, "percent_of_modes": [8, 25, 19, 13, 13, 2, 8, 0, 0, 0, 8, 0, 4]}, "mean_frequency_cm-1": 158, "mean_frequency_by_element_cm-1": {"Ag": 75, "Sr": 87, "Si": 371, "Se": 141, "S": 233}, "debye_temperature_of_the_mean_frequency_K": 303, "widest_gap_cm-1": 127, "branch_groups": [{"branches": 19, "range_cm-1": [0, 207], "kinetic_energy_percent": {"Se": 43, "Ag": 31, "Sr": 16}}, {"branches": 1, "range_cm-1": [249, 261], "kinetic_energy_percent": {"S": 78, "Se": 12}}, {"branches": 1, "range_cm-1": [268, 276], "kinetic_energy_percent": {"Se": 43, "S": 41, "Si": 14}}, {"branches": 2, "range_cm-1": [403, 429], "kinetic_energy_percent": {"Si": 83, "Se": 16}}, {"branches": 1, "range_cm-1": [498, 519], "kinetic_energy_percent": {"Si": 61, "S": 38}}], "zero_point_energy_meV_per_atom": 29.4, "vibrational_free_energy_meV_per_atom": {"50 K": 28, "100 K": 21, "200 K": -4, "298 K": -41, "600 K": -195, "1000 K": -458}, "vibrational_entropy_J_per_K_mol_atoms": {"50 K": 7.6, "100 K": 17.4, "200 K": 31.0, "298 K": 40.0, "600 K": 56.7, "1000 K": 69.3}, "isochoric_heat_capacity_J_per_K_mol_atoms": {"50 K": 10.9, "100 K": 17.1, "200 K": 21.7, "298 K": 23.2, "600 K": 24.5, "1000 K": 24.8}, "isochoric_specific_heat_at_298_K_J_per_g_K": 0.31, "mean_on_site_force_constant_N_per_m": {"Ag": 53, "Sr": 45, "Si": 258, "Se": 122, "S": 132}, "rms_displacement_along_one_axis_at_298_K_Å": {"Ag": 0.167, "Sr": 0.134, "Si": 0.101, "Se": 0.116, "S": 0.121}, "rms_displacement_along_one_axis_at_0_K_Å": {"Ag": 0.054, "Sr": 0.051, "Si": 0.049, "Se": 0.046, "S": 0.057}, "rms_displacement_by_axis_at_298_K_Å": {"Ag": {"a": 0.168, "b": 0.169, "c": 0.174}, "Sr": {"a": 0.133, "b": 0.126, "c": 0.125}, "Si": {"a": 0.1, "b": 0.1, "c": 0.101}, "Se": {"a": 0.121, "b": 0.116, "c": 0.113}, "S": {"a": 0.098, "b": 0.116, "c": 0.127}}}, "structure": {"cell": {"a": 6.233, "b": 6.305, "c": 6.322, "alpha": 104, "beta": 111.96, "gamma": 112.37}, "sites": [["Ag", "1a", 0, 0, 0], ["Ag", "1a", -0.0006, 0.4004, 0.3718], ["Sr", "1a", 0.4974, 0.1866, 0.6751], ["Si", "1a", 0.511, 0.6871, 0.1769], ["Se", "1a", 0.1223, 0.3383, 0.8258], ["Se", "1a", 0.4977, 0.0355, 0.1466], ["Se", "1a", 0.5112, 0.6632, 0.5309], ["S", "1a", 0.8655, 0.7065, 0.1944]], "relaxed_in": "r²SCAN+rVV10", "starting_structure": "a calculated one from the Open Quantum Materials Database"}, "ground_state": {"method": "r²SCAN+rVV10", "program": "dft", "energy_above_hull_meV_per_atom": 17, "magnetic_order": "none"}, "notes_on_the_results": {"notes": ["For the interpolation, each force constant, apart from the dipoles' part, which is summed by Ewald's method, is shared among its pair's periodic images, with weights that fall as the seventh power of their distance, and the shares are then adjusted to meet Born and Huang's conditions of rotational invariance and zero stress. That leaves the modes at the superlattice's own wavevectors as they were calculated.", "The zone's boundary is listed only where a wave doubles the cell. The softest mode there has 88% of its kinetic energy on Ag. Ag moves furthest.", "The dispersion's lines are in the reciprocal axes of the conventional cell, and run from Γ up to the wave that doubles the primitive cell. A point with * is interpolated, which is least sure for the lowest branches, and can make a real mode imaginary, or an imaginary one real. At ζ = 0 the longitudinal modes have their shift for that direction."]}, "run_times": {"this_property": ["r²SCAN+rVV10 single point, 226 runs: from 12 s (8 atoms, 384 k-points) to 1.8 min (16 atoms, 192 k-points) on 16 vCPUs, summing to 2.8 h.", "r²SCAN DFPT permittivity and Born charges with their ground state (8 atoms, 5×5×5 k-mesh, further k-points of its own for the field's response): 65 s on 16 vCPUs (AMD EPYC).", "phonopy, phonon spectrum and thermal properties from given force constants (8 atoms): 4 s on 4 vCPUs (AMD EPYC).", "phonopy, phonon spectrum and thermal properties from given force constants (8 atoms): 15 s on 1 vCPU (Intel Xeon).", "phonopy, phonon density of states from given force constants (8 atoms): 6 s on 1 vCPU (Intel Xeon).", "phonopy, phonon dispersion from given force constants (8 atoms): 1 s on 1 vCPU (Intel Xeon).", "Together these used 46 vCPU-hours."]}}